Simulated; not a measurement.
{"material": "amorphous Hf₇₅Al₂₅ oxide", "family": "amorphous high-κ oxides", "design": {"base": "Hf", "second": "Al", "second_percent": 25, "third": null, "third_percent": 0, "fourth": null, "fourth_percent": 0, "nitrogen": 0}, "nominal_atomic_percent": {"Al": 8.7, "Hf": 26.09, "O": 65.22}, "method": "The learned potential PET-MAD-S 1.6 cooled 6 melts of about 100 atoms (starting temperature 4100 to 4500 K) at 90 to 99 K/ps, with its pressure corrected to DFT's, to 45% of their starting temperature, and then to 300 K in a few ps. r²SCAN+rVV10 then relaxed each glass's atoms and volume at 0 K. Springs kept the hot anions from pairing. So fast a quench leaves more disorder than a real glass has, and the composition may really crystallise or unmix. VASP then calculated the cells in r²SCAN+rVV10 at one k-point, without spin. A cell counts as relaxed if no force is over 0.15 eV/Å. A learned potential proposes how the ions follow a strain or a field, and directions in which it slides are pinned. That can leave one cell's modulus a fifth too high. The moduli are Voigt's averages, an upper bound. Neighbours are counted within 1.32 times the cation's usual distance to its three nearest anions, and their means are over the cations. The mean bond length averages each kind of bond's median. The formation energy is from the elements' crystals and molecules, whose runs had their own cutoff and k-meshes, with no correction. The electrons' responses are plain r²SCAN's. The spectrum is of independent electrons on a finer mesh, with the empty bands raised by HSE06's shift. Tauc's line is fitted where α is 30,000 to 200,000 per cm, and no gap is given where it ends well below the cells' lowest transitions. The index is at 633 nm, from ε∞ in a finite field, with that spectrum's dispersion.", "check_against_measurements": {"summary": "Against measurements on dense films and bulk glasses of oxides and oxynitrides, this method's mean error, and its root-mean-square error in a change, were: density 1% low and 5% (45 cases); Young's modulus 18% low and 21% (29 cases); index 1% high and 3% (34 cases); dielectric constant κ 3% low and 37% (76 cases); Tauc gap 13% low and 23% (31 cases, and 1 with no value). Over amorphous materials of all sorts, they were 1% high and 2% for 50 bond lengths, and 1% high and 13% for 53 coordination numbers. No formation energy or thermal conductivity was compared.", "properties": {"density": {"bar": "met", "least_change_taken_as_resolved": "12%"}, "Young's modulus": {"bar": "missed, with an error in a change of 21% (23% among films), against a bar of 11% and 64% for predicting no change", "least_change_taken_as_resolved": "26%"}, "refractive index": {"bar": "missed, with an error in a change of 4.1% among films, against a bar of 3.5% and 19% for predicting no change", "least_change_taken_as_resolved": "7%"}, "dielectric constant κ": {"bar": "missed, with an error in a change of 37% (45% among films), against a bar of 15% and 90% for predicting no change", "least_change_taken_as_resolved": "57%"}, "Tauc gap": {"bar": "missed, with an error in a change of 23%, against a bar of 9% and 39% for predicting no change", "least_change_taken_as_resolved": "26%"}, "mean bond length": {"bar": "missed, with an error in a change of 2.7% among films, against a bar of 2% and 22% for predicting no change", "least_change_taken_as_resolved": "4%"}, "mean coordination number": {"bar": "missed, with an error in a change of 13% (15% among films), against a bar of 10% and 69% for predicting no change", "least_change_taken_as_resolved": "17%"}}}, "density_g_per_cm3": {"mean": 8.169, "standard_error": 0.092, "cells": 6}, "youngs_modulus_gpa": {"mean": 148.566, "standard_error": 5.522, "cells": 6}, "refractive_index": {"mean": 1.996, "standard_error": 0.013, "cells": 4}, "static_dielectric_constant": {"mean": 15.523, "standard_error": 0.987, "cells": 4}, "tauc_gap_ev": {"mean": 5.508, "standard_error": 0.086, "cells": 4}, "mean_coordination": {"mean": 5.933, "standard_error": 0.057, "cells": 6}, "mean_bond_length_angstrom": {"mean": 2.05, "standard_error": 0.006, "cells": 6}, "formation_energy_ev_per_atom": {"mean": -3.604, "standard_error": 0.006, "cells": 6}, "reuss_lower_bound_on_youngs_modulus_gpa": 126.761, "neighbours": {"Al": {"O": {"number": 4.558, "median_distance_angstrom": 1.803}}, "Hf": {"O": {"number": 6.391, "median_distance_angstrom": 2.109}}, "O": {"Al": {"number": 0.608, "median_distance_angstrom": 1.803}, "Hf": {"number": 2.556, "median_distance_angstrom": 2.109}}}, "spectrum": {"note": "Near and below the gap it includes the defect states that so fast a quench leaves.", "photon_energy_ev": [4.5, 5.0, 5.5, 6.0, 6.5, 7.0, 7.5, 8.0, 8.5], "epsilon_2": [0.0, 0.002, 0.037, 0.28, 0.928, 2.089, 3.387, 4.412, 4.711]}, "notes_on_the_results": {"remarks": ["HSE06's highest filled and lowest empty levels at Γ, which may be a defect's, lie 5.30, 5.72, 5.65, 4.72 eV apart in the cells. It puts the six levels on each side of the gap 1.12 eV further apart, on average, than r²SCAN does.", "Tauc's line is fitted to the cells' mean r²SCAN spectrum of independent electrons, raised by that much, where α is 30,000 to 200,000 cm⁻¹. α first reaches 10,000 cm⁻¹ at 5.70 eV and 100,000 cm⁻¹ at 6.45 eV.", "The cells' own indices are 2.033, 1.983, 1.972, 1.998, and those cells' mean density is 8.127 g/cm³."]}, "run_times": ["melt and quench on the learned potential PET-MAD-S 1.6 (with VASP's single points, to correct its pressure), 4 runs (98 to 103 atoms): 3,631 to 8,728 s each on 4 vCPUs (AMD EPYC, Intel Xeon).", "r²SCAN+rVV10 relaxation in VASP, 6 runs (98 to 103 atoms): 224 to 883 s each on 16 vCPUs (AMD EPYC, Intel Xeon).", "r²SCAN response to a field in VASP, 4 runs (98 to 103 atoms): 670 to 1,563 s each on 16 vCPUs (AMD EPYC, Intel Xeon).", "r²SCAN+rVV10 force constants in VASP, 4 runs (98 to 103 atoms): 366 to 788 s each on 16 vCPUs (AMD EPYC, Intel Xeon).", "r²SCAN+rVV10 elastic constants in VASP, 6 runs (98 to 103 atoms): 684 to 1,258 s each on 16 vCPUs (AMD EPYC, Intel Xeon).", "HSE06 levels in VASP, 4 runs (98 to 103 atoms): 146 to 222 s each on 16 vCPUs (AMD EPYC, Intel Xeon).", "r²SCAN optical spectrum in VASP, 4 runs (98 to 103 atoms): 454 to 995 s each on 16 vCPUs (AMD EPYC).", "melt and quench on the learned potential PET-MAD-S 1.6, 2 runs (98 to 103 atoms): 4,711 to 4,718 s each on 4 vCPUs (AMD EPYC)."]}